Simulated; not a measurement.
{"formula": "Fe2AuO", "space_group": "Ima2", "property": "band gap", "method": {"name": "HSE06, without phonons or spin–orbit coupling", "program": "dft", "known_error": "In our tests HSE06 left no gap in two magnets that are measured to have one of about 1 eV or more."}, "notes": ["The calculation keeps the crystal's symmetry, so it could miss a gap that needs orbitals or charges to order, or atoms to pair.", "The remaining notes are on the crystal's structure and ground state.", "r²SCAN can give a metal moments that are too large, or that the real one lacks, and can choose the wrong order.", "r²SCAN puts the magnetic metals Cr, Fe and Co too low in energy beside many of their compounds, so this crystal's energy above the hull may be too high."], "values": {"band_gap_eV": 0.0}, "structure": {"cell": {"a": 5.675, "b": 9.415, "c": 4.007}, "sites": [["Fe", "4a", 0, 0, 0], ["Fe", "4b", 0.25, 0.1363, 0.4274], ["Au", "4b", 0.25, 0.6455, 0.9829], ["O", "4b", 0.25, 0.1463, 0.9282]], "relaxed_in": "r²SCAN", "starting_structure": "a calculated one from the Alexandria database"}, "ground_state": {"method": "r²SCAN", "program": "dft", "energy_above_hull_meV_per_atom": 236, "band_gap_eV": 0.0, "band_gap_with_spin_orbit_eV": 0.0, "magnetic_order": "ferromagnetic", "kind_of_order_is_decided_in_this_method": false}, "notes_on_the_results": {"notes": ["Neither spin has a gap at the Fermi level in HSE06.", "The remaining notes are on the crystal's structure and ground state.", "The crystal's relaxation began in space group I-42d with 8 atoms in the primitive cell, and didn't keep that symmetry."]}, "run_times": {"this_property": ["HSE06 single point with band energies, 2 runs (8 atoms, 135 k-points, bands at 11 k-points, spin-polarised): 65 to 76 s each on 16 vCPUs (AMD EPYC).", "PBEsol+U single point, 2 runs (8 atoms, 36 k-points, spin-polarised): 12 to 18 s each on 4 vCPUs (AMD EPYC).", "PBEsol+U search for the lowest filling of the orbitals (8 atoms, 36 k-points, spin-polarised, light settings): 91 s on 4 vCPUs (AMD EPYC).", "Together these used 46 vCPU-minutes."]}}